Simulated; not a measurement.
{"material": "amorphous Si₅₇B₃₃Al₁₀ oxynitride with 16% N", "nominal_atomic_percent": {"Al": 3.77, "B": 12.44, "N": 9.97, "O": 52.34, "Si": 21.49}, "how_its_cells_were_made": "The learned potential PET-MAD-S 1.6 cooled 6 melts of about 100 atoms (starting temperature 4000 to 4400 K) at 110 to 120 K/ps, with its pressure corrected to DFT's, to 45% of their starting temperature, and then to 300 K in a few ps. VASP, in r²SCAN+rVV10 without spin, then relaxed each glass's atoms and volume at 0 K. Springs kept the hot anions from pairing. So fast a quench leaves more disorder than a real glass has, and the composition may really crystallise or unmix.", "cell": "Number 6 of 6. One cell's values scatter about the glass's.", "atoms_in_the_cell": {"Al": 3, "B": 13, "N": 10, "O": 53, "Si": 22}, "structure": {"method": "A learned potential's quench, last relaxed in r²SCAN+rVV10 by our DFT code.", "cubic_cell_side_angstrom": 11.346, "positions_angstrom": {"Al": [[7.78, 1.85, 4.8], [2.97, 6.64, 7.1], [7.02, 5.52, 1.44]], "B": [[0.64, 8.74, 3.8], [2.82, 5.93, 2.18], [1.59, 0.42, 5.89], [8.15, 3.94, 10.43], [5.79, 8.52, 10.8], [5.78, 1.18, 2.79], [1.17, 7.42, 5.76], [3.29, 1.13, 2.54], [0.59, 0.06, 11.11], [6.14, 3.12, 0.38], [6.39, 7.11, 3.96], [0.09, 9.31, 1.24], [5.58, 5.39, 4.13]], "N": [[4.49, 1.9, 2.68], [5.91, 4.08, 1.39], [0.17, 7.72, 4.75], [1.22, 7.3, 7.14], [3.22, 4.52, 2.08], [5.25, 6.67, 4.74], [7.35, 2.89, 10.9], [0.8, 11.33, 9.68], [0.94, 10.08, 0.31], [0.02, 8.49, 9.51]], "O": [[6.31, 7.26, 10.55], [10.99, 2.91, 5.16], [2.62, 6.98, 5.32], [6.89, 8.26, 3.6], [0.71, 3.57, 1.11], [5.01, 9.08, 9.86], [2.84, 11.24, 5.58], [9.37, 7.68, 3.35], [3.39, 6.92, 10.05], [4.08, 7.84, 7.65], [1.73, 9.36, 4.3], [3.08, 5.22, 8.08], [4.97, 4.23, 4.01], [9.22, 3.98, 9.61], [5.3, 2.05, 0.05], [10.98, 2.24, 8.58], [7.72, 5.24, 10.92], [8.82, 7.02, 5.84], [2.18, 1.67, 1.98], [0.98, 5.98, 9.46], [4.15, 9.1, 4.39], [10.19, 6.53, 8.05], [8.37, 3.5, 4.92], [6.16, 1.28, 8.93], [6.83, 1.76, 3.36], [9.29, 0.92, 4.71], [5.88, 11.27, 2.21], [8.98, 8.78, 7.64], [1.34, 0.78, 7.17], [7.11, 0.08, 11.23], [7.64, 6.52, 8.35], [0.1, 1.14, 0.4], [8.98, 7.44, 10.33], [0.22, 9.09, 2.57], [6.77, 1.41, 6.18], [10.25, 5.34, 4.63], [8.45, 2.08, 8.06], [9.79, 4.14, 7.06], [2.6, 4.43, 10.7], [1.73, 6.09, 1.33], [10.3, 8.73, 0.7], [3.25, 11.17, 2.97], [10.98, 1.78, 2.84], [6.74, 5.8, 3.36], [7.7, 10.93, 7.88], [8.1, 9.75, 1.87], [5.99, 9.15, 0.63], [7.79, 7.05, 1.43], [0.65, 0.52, 4.89], [2.57, 9.3, 9.29], [10.33, 11.11, 7.73], [3.37, 7.0, 2.84], [9.21, 10.04, 9.91]], "Si": [[4.62, 3.62, 2.5], [10.76, 1.48, 4.43], [9.8, 3.99, 5.43], [8.13, 8.23, 2.47], [9.08, 10.25, 8.28], [1.98, 4.51, 0.86], [1.18, 9.67, 9.96], [0.19, 0.74, 8.29], [3.82, 7.52, 4.31], [9.65, 3.11, 8.29], [7.67, 6.64, 9.98], [2.55, 5.58, 9.56], [6.53, 1.41, 10.48], [8.87, 7.19, 7.45], [0.27, 7.1, 8.52], [7.21, 1.11, 7.66], [6.79, 10.46, 1.17], [0.64, 2.02, 1.63], [3.8, 8.26, 9.17], [9.96, 8.7, 10.46], [9.97, 6.93, 4.66], [3.03, 10.3, 4.28]]}}, "density": {"method": "The volume that VASP's r²SCAN+rVV10 gave after the learned potential's quench.", "known_error": "It was 4% from the measured density (root mean square) in 45 oxide glasses and dense films.", "g_per_cm3": 2.08}, "thermal_conductivity": {"method": "Calculated by the harmonic theory of Allen and Feldman, in r²SCAN+rVV10 without spin, by our plane-wave PAW DFT code. That relaxed the cell's atoms again at its volume, to 0.003 eV/Å, and found its force constants by perturbation theory, at 500 eV and Γ. They were interpolated to 4×4×4 wavevectors, with the long-ranged forces of the Born charges. A mode's diffusivity sums its couplings to the others by the heat flux, and we gave that sum's delta function a Gaussian's standard deviation of 1.7 meV, which is four spacings of the lower half of the modes. The modes have Bose–Einstein statistics, and the structure is frozen at every temperature. Anharmonicity, the long free paths of sound waves, any electrons' heat and a film's interfaces are left out.", "known_error": "It usually reads low, and it failed its check on films. For about 55 bulk oxide glasses at room temperature, it gave a median 0.8 of the measured value, and 0.65 to 1.1 for eight in ten. About a quarter of those were measured as diffusivities, which we multiplied by our own heat capacities. For 19 oxide and nitride films the median was 0.8 too, but that range was 0.5 to 1.6, and it predicted the changes between one laboratory's films no better than assuming none. In–Zn and In–Ga–Zn oxides read 0.45 to 0.75, and no oxide of Hf or Zr could be checked. Other temperatures are nearly unchecked, and the cold values can be much lower still, as Si₃N₄'s was at 100 K.", "at_300_k_w_per_m_k": 0.731, "along_x_y_and_z_at_300_k_w_per_m_k": [0.582, 0.823, 0.788], "by_temperature_w_per_m_k": {"100 K": 0.349, "150 K": 0.49, "200 K": 0.593, "250 K": 0.671, "300 K": 0.731, "400 K": 0.815, "500 K": 0.87, "600 K": 0.907}}, "dielectric_response": {"method": "Perturbation theory in r²SCAN+rVV10 by our DFT code, on a shifted 2×2×2 mesh, with the ions' part from the harmonic modes at Γ. One soft mode can dominate that part in a cell.", "known_error": "These weren't themselves checked against measurements. In 356 oxide cells both constants were a median 2% above those of a method in VASP, whose static constant erred by about 25% against measured oxides. That one was 1.6 to 1.8 times too high for five of nine films with much La or Zr, and only 0.4 to 0.6 of the four highest measured constants, those of Nb₂O₅, SrTa₂O₆, LaLuO₃ and a bismuth borate.", "electronic_dielectric_constant": 2.25, "static_dielectric_constant": 3.94, "mean_born_charges_e": {"Al": 2.52, "B": 2.05, "N": -1.87, "O": -1.6, "Si": 3.15}}, "run_times": ["r²SCAN+rVV10 relaxation, perturbation theory with a field and Allen–Feldman sums in our DFT code (101 atoms): 450 s on 16 vCPUs (AMD EPYC)."]}